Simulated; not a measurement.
{"formula": "Nd2NiO4", "space_group": "I4/mmm", "property": "relaxed structure and formation energy", "method": {"name": "r²SCAN+U (U = 2.4 eV on Ni)", "program": "our DFT code", "known_error": "On oxides and halides with a U in our tests, it missed measured formation enthalpies by 0.03 eV per atom and volumes by 1% on average. Its competing phases and elements may have used any of our builds. Put on one zero, their energies agreed within 0.13 meV per atom in nine of ten, but about one magnetic run in fifty ended in another state."}, "notes": ["A learned potential took the relaxation's first steps, and DFT finished it. No distortion of lower symmetry was looked for, except any that an order of spins or orbitals brings, so the crystal may be unstable against one.", "The hull is built from a list of measured and predicted phases of these elements, in the same method. Most of those were relaxed by a learned potential and then loosely by DFT, which in a few left the potential's cell as it was.", "The energies of the metals with a U, and of O₂, F₂ and Cl₂, each have a shift that is fitted to measured formation enthalpies.", "A label such as O1 counts that element's sites, in the structure's order.", "The formation energy is relative to double hcp Nd, Ni's fitted energy and O₂'s fitted energy.", "The relaxed crystal is itself among the listed phases, one from the Materials Project.", "Nd is calculated as trivalent, with its 4f electrons held in the core, so their moment and levels are left out. Its PAW file is pslibrary's, regenerated with an added f projector that was set by agreement with VASP.", "Holding 4f in the core leaves false steps in formation energy from one lanthanide to the next. In our tests against measurement, and relative to La₂O₃, the sesquioxides in plain r²SCAN are bound too weakly by 0.4 eV for each Pr, 0.25 for Nd and 0.1 for Sm, and too strongly by up to 0.1 for Tb to Er and 0.2 for Tm. Gd's and Lu's, with 4f in the valence, are 0.15 and 0.2 too weak on that scale. The steps are smaller in alloys. The energy above the hull mostly cancels these steps. A frozen 4f shell overstates the lanthanides' contraction. In our r²SCAN tests against measured cells, insulators' volumes were typically 2% too large with Pr or Nd and 1 to 2% too small with Dy to Tm, against 0.5% too large with Y, La or Lu.", "Its gap is called direct or indirect in the zone of the magnetic cell, which is twice as large as the crystal's primitive cell and folds its bands.", "In our tests on oxides of divalent Mn or Ni, the gap in r²SCAN with a U was mostly too narrow, by up to 1.8 eV.", "r²SCAN+U can choose the wrong magnetic order, or give one to a crystal that really has none."], "structure": {"cell": {"a": 3.832, "c": 12.301}, "sites": [["Nd", "4e", 0, 0, 0.3646], ["Ni", "2a", 0, 0, 0], ["O", "4c", 0, 0.5, 0], ["O", "4e", 0, 0, 0.1776]], "relaxed_in": "r²SCAN+U (U = 2.4 eV on Ni)", "before_relaxation": {"source": "a calculated one from the Materials Project", "space_group": "I4/mmm", "cell": {"a": 3.866, "c": 12.323}, "sites": [["Nd", "4e", 0, 0, 0.3645], ["Ni", "2a", 0, 0, 0], ["O", "4c", 0, 0.5, 0], ["O", "4e", 0, 0, 0.1787]]}}, "values": {"formation_energy_eV_per_atom": -2.953, "energy_above_hull_meV_per_atom": 46, "band_gap_eV": 1.52, "gap_is_direct": false, "least_direct_gap_eV": 2.26, "density_g_per_cm3": 7.56, "volume_Å3_per_atom": 12.9, "magnetic_order_without_4f_moments": "antiferromagnetic", "kind_of_order_is_decided_in_this_method": true, "net_moment_without_4f_moments_μB_per_formula_unit": 0.0, "dimensions_of_bonding": 3, "is_polar": false, "nearest_neighbours_Å": {"Ni–O": 1.92, "Nd–O": 2.3}, "neighbours": {"Nd": "9 O (1 at 2.30, 4 at 2.54 and 4 at 2.76 Å)", "Ni": "6 O (4 at 1.92 and 2 at 2.18 Å) [NiO₆ octahedron, uneven bonds]", "O1": "2 Ni at 1.92 Å (180° apart) and 4 Nd at 2.54 Å", "O2": "1 Ni at 2.18 Å and 5 Nd (1 at 2.30 and 4 at 2.76 Å)"}, "shortest_distances_of_other_pairs_Å": {"Nd–Ni": 3.18, "Nd–Nd": 3.33, "Ni–Ni": 3.83}, "lowest_mixture_of_other_formulas": [{"formula": "Nd2O3", "space_group": "Ia-3", "share_of_atoms": 0.714, "formation_energy_eV_per_atom": -3.705, "structure_is_from": "the Materials Project"}, {"formula": "NiO", "space_group": "Fm-3m", "share_of_atoms": 0.286, "formation_energy_eV_per_atom": -1.234, "structure_is_from": "the Materials Project"}], "energy_above_that_mixture_meV_per_atom": 46}, "measured": ["Measured: volume 12.96 Å³/atom (diffraction)."], "notes_on_the_results": {"notes": ["Through its 9 O, Nd shares faces with 5 Nd and 4 Ni, edges with 4 Nd, and corners with 8 Nd and 1 Ni. Through its 6 O, Ni shares faces with 8 Nd, and corners with 2 Nd and 4 Ni (Ni–O–Ni 180°).", "Another structure of this formula, a measured one (COD 1006025) in space group Cmce, lies 17 meV per atom below the crystal. That structure has a formation energy of −2.970 eV per atom and 13.2 Å³ per atom, and is listed with 14 atoms in its primitive cell. On its own mesh of k-points, that structure's gap is 2.9 eV in r²SCAN+U (a full calculation may find another magnetic order, and a gap that differs by about 1 eV).", "Occupations of the d shells' natural orbitals, out of 1 for each spin, with U = 2.4 eV on Ni: Ni, majority 0.99 × 4, 0.98 and minority 0.99 × 3, 0.23, 0.15."]}, "run_times": {"relaxation_and_ground_state": ["The learned potential PET-OMat, first guess at the structure, which DFT may not use (7 atoms): 7 s on 4 vCPUs (AMD EPYC).", "Our DFT code, r²SCAN+U single point, 7 runs: from 6 s (7 atoms, 100 k-points, spin-polarised) to 20 s (7 atoms, 972 k-points, spin-polarised) on 4 vCPUs (AMD EPYC), summing to 83 s.", "Our DFT code, r²SCAN+U single point, 2 runs (14 atoms, spin-polarised): 9 s (200 k-points) and 10 s (144 k-points, light settings) on 16 vCPUs (AMD EPYC).", "Our DFT code, r²SCAN+U search for the lowest filling of the orbitals (7 atoms, 32 k-points, spin-polarised, light settings): 6 s on 4 vCPUs (AMD EPYC).", "Our DFT code, r²SCAN+U relaxation, 2 runs (spin-polarised, 6 steps): 8 s (7 atoms, 400 k-points) and 11 s (14 atoms, 75 k-points) on 16 vCPUs (AMD EPYC).", "Our DFT code, r²SCAN+U single point with band energies, 2 runs (14 atoms, 200 k-points, spin-polarised): 8 s (bands at 8 k-points) and 13 s (bands at 63 k-points) on 16 vCPUs (AMD EPYC).", "Together these used 22 vCPU-minutes."]}}